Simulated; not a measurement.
{"material": "amorphous Si₂₉As₂₇Ge₉Se₃₅", "nominal_atomic_percent": {"As": 27.0, "Ge": 9.0, "Se": 35.0, "Si": 29.0}, "how_its_cells_were_made": "A learned potential (a NEP) cooled 6 melts of about 100 atoms (starting temperature 1200 K) at 0.7 K/ps, under 0.3 GPa, and another, PET-MAD, annealed them. VASP, in r²SCAN+rVV10 without spin, then relaxed each glass's atoms and volume at 0 K. The melts were cooled under a load, which was chosen to bring six trial glasses near their measured densities. So fast a quench leaves more disorder than a real glass has, and the composition may really crystallise or unmix.", "cell": "Number 6 of 6. One cell's values scatter about the glass's.", "atoms_in_the_cell": {"As": 28, "Ge": 9, "Se": 36, "Si": 30}, "structure": {"method": "A learned potential's quench, last relaxed in r²SCAN+rVV10 by our DFT code.", "cubic_cell_side_angstrom": 14.066, "positions_angstrom": {"As": [[1.09, 12.57, 7.34], [13.28, 9.32, 8.63], [1.71, 13.16, 1.45], [13.06, 4.15, 4.8], [9.52, 4.64, 11.77], [13.71, 12.79, 10.53], [10.12, 13.8, 6.06], [13.69, 8.08, 12.35], [8.74, 0.65, 2.54], [11.78, 11.99, 11.82], [12.28, 5.85, 3.16], [1.67, 2.56, 2.16], [1.87, 4.52, 0.73], [12.11, 5.83, 9.43], [3.5, 13.04, 13.76], [3.49, 3.11, 7.99], [0.54, 11.05, 0.62], [3.32, 2.9, 13.62], [8.64, 12.17, 4.93], [0.93, 8.71, 10.31], [0.49, 5.79, 9.53], [9.84, 4.26, 7.24], [0.86, 5.93, 11.93], [7.33, 12.88, 8.74], [5.33, 10.66, 6.02], [13.08, 11.77, 8.4], [2.88, 11.91, 9.03], [10.59, 6.29, 13.24]], "Ge": [[10.16, 1.58, 4.29], [6.59, 1.31, 5.86], [9.17, 2.32, 8.5], [4.94, 13.61, 8.72], [1.12, 2.03, 12.72], [6.96, 10.73, 0.19], [10.13, 14.02, 11.35], [9.38, 8.94, 4.5], [13.56, 3.9, 12.36]], "Se": [[5.87, 3.49, 2.92], [8.51, 12.32, 13.33], [7.45, 6.71, 9.31], [10.15, 8.87, 10.75], [5.64, 9.62, 9.63], [1.71, 1.09, 10.64], [12.58, 3.96, 0.5], [1.58, 7.77, 2.08], [7.19, 3.29, 9.49], [1.18, 2.37, 7.72], [11.5, 12.63, 1.65], [2.88, 8.23, 7.66], [3.52, 9.16, 13.06], [8.14, 10.68, 2.29], [6.1, 5.12, 6.27], [0.31, 7.23, 5.7], [11.84, 9.62, 3.98], [8.86, 9.87, 7.75], [10.89, 9.4, 0.31], [8.75, 7.1, 2.88], [11.27, 1.93, 9.71], [13.66, 0.5, 4.93], [5.27, 0.71, 10.74], [4.94, 6.85, 1.56], [10.46, 7.08, 6.09], [7.04, 2.24, 13.63], [6.05, 8.36, 6.0], [7.19, 8.61, 13.14], [1.23, 10.91, 5.64], [4.0, 10.36, 2.59], [2.98, 5.13, 4.47], [3.2, 0.41, 5.2], [9.36, 4.0, 1.43], [3.89, 4.1, 11.58], [10.7, 1.2, 13.38], [5.39, 13.65, 2.51]], "Si": [[11.73, 7.26, 11.32], [7.45, 11.46, 6.87], [4.96, 11.84, 1.15], [1.26, 3.65, 4.17], [7.62, 2.58, 1.75], [7.15, 13.84, 4.03], [2.26, 11.13, 13.03], [12.47, 2.08, 3.71], [1.39, 1.78, 5.55], [12.9, 12.53, 13.82], [9.82, 11.32, 0.85], [9.48, 8.37, 12.87], [3.63, 2.26, 10.28], [4.46, 1.16, 6.95], [9.3, 3.72, 4.99], [7.66, 4.91, 7.94], [10.08, 5.79, 4.09], [9.25, 2.95, 13.44], [7.02, 8.57, 8.09], [13.45, 2.13, 1.56], [6.98, 3.47, 4.94], [1.35, 11.12, 10.86], [11.63, 3.98, 10.85], [2.97, 5.93, 2.29], [0.86, 9.06, 6.93], [0.12, 0.4, 0.17], [12.34, 7.61, 4.77], [8.28, 0.5, 7.33], [3.5, 8.6, 1.22], [4.09, 10.12, 8.03]]}}, "density": {"method": "The volume that VASP's r²SCAN+rVV10 gave after the learned potential's quench.", "known_error": "It was about 4% under the measured density in 32 chalcogenide glasses and films.", "g_per_cm3": 3.84}, "thermal_conductivity": {"method": "Calculated by the harmonic theory of Allen and Feldman, in r²SCAN+rVV10 without spin, by our plane-wave PAW DFT code. That relaxed the cell's atoms again at its volume, to 0.003 eV/Å, and found its force constants by perturbation theory, at 300 eV and Γ. They were interpolated to 4×4×4 wavevectors. The long-ranged forces of the Born charges are left out in this cell, where the filled and empty levels at that k-point, which may be a defect's, lie within 0.5 eV, and the levels there are smeared by 0.05 eV. A mode's diffusivity sums its couplings to the others by the heat flux, and we gave that sum's delta function a Gaussian's standard deviation of 0.54 meV, which is four spacings of the lower half of the modes. The modes have Bose–Einstein statistics, and the structure is frozen at every temperature. Anharmonicity, the long free paths of sound waves, any electrons' heat and a film's interfaces are left out.", "known_error": "It usually reads low, and it failed its check on changes. For about 35 chalcogenide glasses and films at room temperature, it gave a median of about 0.75 of the measured value, and 0.6 to 1.15 for eight in ten. Most bulk selenides read about 0.7, as did Ge₂Sb₂Te₅, the best-measured film, while one laboratory's films and two Te-rich glasses mostly read high. It followed the changes among bulk Ge–Ga–Se glasses, but among like tellurides it did worse than assuming none. Other temperatures are unchecked, and many such glasses soften or crystallise below 600 K.", "at_300_k_w_per_m_k": 0.18, "along_x_y_and_z_at_300_k_w_per_m_k": [0.173, 0.215, 0.152], "by_temperature_w_per_m_k": {"100 K": 0.153, "150 K": 0.167, "200 K": 0.174, "250 K": 0.178, "300 K": 0.18, "400 K": 0.182, "500 K": 0.184, "600 K": 0.184}}, "run_times": ["r²SCAN+rVV10 relaxation, perturbation theory and Allen–Feldman sums in our DFT code (103 atoms): 736 s on 16 vCPUs (AMD EPYC)."]}